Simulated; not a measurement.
{"series": "Exchange of thd in Cu(thd)2 with a co-reactant, in the gas", "what_changes": "the co-reactant", "about": "These values are gathered from the members' own records, and the series may have further members that aren't given here. A pair of members is compared in the methods that have both. The methods disagree on it if two put it in opposite orders, each by more than any stated margin, and it's otherwise too close to tell if one is within that margin. Signs are counted likewise. A percentage is null where the mean size is within the margin. Agreement between methods doesn't show that they're right.", "quantities": [{"quantity": "the reaction's enthalpy at 298 K, in kJ/mol", "methods_and_checks": ["Single points, in Gaussian bases, on PBE0-D3(BJ) structures, with shared vibrational and spin–orbit terms. CCSD(T) is in a triple-zeta basis, with MP2's correction to quadruple zeta. A member may never have been made. The check that follows covers only the members that are marked as within it. On 30 measured exchange enthalpies (nearly all the mean, per ligand, of replacing all of a centre's halides, methyls or hydrides with HF or water), ωB97M-V is off by a mean of 5 kJ/mol (11%), and passes the marks that were set beforehand."], "members": [{"member": "H2, which leaves H on the centre and gives H–thd", "ωB97M-V": 140.2, "PBE0-D3(BJ)": 133.6, "r²SCAN-D4": 146.3, "ωB97M(2)": 142.5}, {"member": "HF, which leaves F on the centre and gives H–thd", "ωB97M-V": 74.6, "PBE0-D3(BJ)": 71.0, "r²SCAN-D4": 75.0, "ωB97M(2)": 84.3}, {"member": "NH3, which leaves NH2 on the centre and gives H–thd", "ωB97M-V": 112.3, "PBE0-D3(BJ)": 104.3, "r²SCAN-D4": 104.7, "ωB97M(2)": 106.9}, {"member": "H2O, which leaves OH on the centre and gives H–thd", "ωB97M-V": 106.9, "PBE0-D3(BJ)": 101.4, "r²SCAN-D4": 102.8, "ωB97M(2)": 109.6}], "agreement": {"margin": 4.0, "all methods": {"on_each_member's_sign": {"agree": 4, "disagree": 0}, "on_each_pair's_order": {"agree": 5, "disagree": 0, "too_close_to_tell": 1}}, "PBE0-D3(BJ) against ωB97M-V": {"on_each_member's_sign": {"agree": 4, "disagree": 0}, "on_each_pair's_order": {"agree": 5, "disagree": 0, "too_close_to_tell": 1}, "mean_difference": -5.92, "mean_absolute_difference_as_percent_of_the_mean_size": 5.5, "mean_absolute_difference_in_changes_between_members_as_percent_of_their_mean_size": 7.1}, "r²SCAN-D4 against ωB97M-V": {"on_each_member's_sign": {"agree": 4, "disagree": 0}, "on_each_pair's_order": {"agree": 5, "disagree": 0, "too_close_to_tell": 1}, "mean_difference": -1.3, "mean_absolute_difference_as_percent_of_the_mean_size": 4.2, "mean_absolute_difference_in_changes_between_members_as_percent_of_their_mean_size": 22.6}, "ωB97M(2) against ωB97M-V": {"on_each_member's_sign": {"agree": 4, "disagree": 0}, "on_each_pair's_order": {"agree": 5, "disagree": 0, "too_close_to_tell": 1}, "mean_difference": 2.33, "mean_absolute_difference_as_percent_of_the_mean_size": 4.6, "mean_absolute_difference_in_changes_between_members_as_percent_of_their_mean_size": 22.6}}}, {"quantity": "the saddle point's enthalpy over the separate reactants at 298 K, in kJ/mol", "methods_and_checks": ["Single points, in Gaussian bases, on PBE0-D3(BJ) structures, with shared vibrational and spin–orbit terms. CCSD(T) is in a triple-zeta basis, with MP2's correction to quadruple zeta. A member may never have been made. The check that follows covers only the members that are marked as within it. A check on 9 measured activation energies (of β-hydride elimination from alkyls of B, Al and Ga, and of the decay of SiH4, Si2H6 and GeH4) missed its marks, as only 5 gave a saddle in PBE0. With ωB97M-V added for such saddles, 9 of the same cases give one, and ωB97M-V is off by a mean of 10 kJ/mol (6.3%), and most on Si2H6, whose saddle lies under its products. Its changes between like molecules are 83% off, and too few are clear for a verdict. Any complex of the two reactants isn't calculated here. Where a Lewis acid meets a base such as NH3 or H2O, the barrier from their complex can be higher by 100 kJ/mol or more."], "members": [{"member": "H2, which leaves H on the centre and gives H–thd", "note": "In enthalpy the saddle lies below the separate products, so parting those takes more than this barrier. Oxidative addition followed by reductive elimination, a common path on a centre with d electrons to spare, wasn't searched.", "ωB97M-V": 131.4, "PBE0-D3(BJ)": 115.3, "r²SCAN-D4": 116.6, "ωB97M(2)": 132.0}, {"member": "HF, which leaves F on the centre and gives H–thd", "note": "PBE0-D3(BJ) gave no saddle here that could be followed down to both sides, so for this barrier the structures and vibrations of the saddle and the reactants are ωB97M-V's. In enthalpy the saddle lies below the separate products, so parting those takes more than this barrier.", "ωB97M-V": 6.8, "PBE0-D3(BJ)": 5.5, "r²SCAN-D4": 1.3, "ωB97M(2)": 16.4}], "agreement": {"margin": 4.0, "all methods": {"on_each_member's_sign": {"agree": 1, "disagree": 0, "too_close_to_tell": 1}, "on_each_pair's_order": {"agree": 1, "disagree": 0}}, "PBE0-D3(BJ) against ωB97M-V": {"on_each_member's_sign": {"agree": 2, "disagree": 0}, "on_each_pair's_order": {"agree": 1, "disagree": 0}, "mean_difference": -8.7, "mean_absolute_difference_as_percent_of_the_mean_size": 12.6, "mean_absolute_difference_in_changes_between_members_as_percent_of_their_mean_size": 11.9}, "r²SCAN-D4 against ωB97M-V": {"on_each_member's_sign": {"agree": 1, "disagree": 0, "too_close_to_tell": 1}, "on_each_pair's_order": {"agree": 1, "disagree": 0}, "mean_difference": -10.2, "mean_absolute_difference_as_percent_of_the_mean_size": 14.7, "mean_absolute_difference_in_changes_between_members_as_percent_of_their_mean_size": 7.5}, "ωB97M(2) against ωB97M-V": {"on_each_member's_sign": {"agree": 2, "disagree": 0}, "on_each_pair's_order": {"agree": 1, "disagree": 0}, "mean_difference": 5.1, "mean_absolute_difference_as_percent_of_the_mean_size": 7.4, "mean_absolute_difference_in_changes_between_members_as_percent_of_their_mean_size": 7.2}}}]}